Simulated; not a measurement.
{"formula": "TmAl2", "space_group": "Fd-3m", "property": "surface energy and work function", "of": {"face": "(1 0 0)", "terminations": ["Tm, with 2 Al at 0.97 Å beneath it as cut", "2 Al, with Tm at 0.97 Å beneath it as cut"]}, "method": {"name": "r²SCAN on a slab", "program": "our DFT code", "known_error": "In our r²SCAN tests, work functions were 0.2 eV too low on average and up to 0.7 (37 faces of 16 crystals), and five elements' mean surface energies within 21% of measurement; compounds' are untested."}, "notes": ["The surface stress is rough: in our test on one face of a metal, it went from 0.8 to 1.9 N/m with the mesh and the thickness.", "The cut breaks 33.2 Tm–Al (3.22 Å), 13.3 Al–Al (2.74 Å) and 6.6 Tm–Tm (3.36 Å) bonds per nm², for the two new faces together.", "The slab's two sides differ, so its energy and stress are their means, and any pair of numbers is in the order of the terminations.", "The slab is bare and stoichiometric. A learned potential (PET-OMat) chose its cut and starting positions, from which r²SCAN relaxed it, with its middle held. A reconstruction may have been missed, and no other thickness was tried.", "The remaining notes are on the crystal's structure and ground state.", "Tm is calculated as trivalent, with its 4f electrons held in the core, so their moment and levels are left out. Its PAW file is pslibrary's, regenerated with an added f projector that was set by agreement with VASP."], "caution": "The crystal's structure or ground state is in some doubt; see the notes after the results.", "structure": {"origin_choice": 2, "cell": {"a": 7.756}, "sites": [["Tm", "8a", 0.125, 0.125, 0.125], ["Al", "16d", 0.5, 0.5, 0.5]], "relaxed_in": "r²SCAN", "starting_structure": "a calculated one from the Materials Project", "slab": {"atoms": 24, "thickness_A": 15.5, "surface_cell": {"a": 5.48, "b": 5.48, "gamma": 90.0}}}, "values": {"mean_surface_energy_J_per_m2": 1.63, "work_function_eV": [3.06, 4.21], "mean_tensile_surface_stress_averaged_over_directions_N_per_m": 1.5, "outer_atoms_move_out_from_slab_middle_A": [{"Tm": -0.11}, {"Al": -0.06}]}, "ground_state": {"method": "r²SCAN", "program": "our DFT code", "energy_above_hull_meV_per_atom": 0, "magnetic_order_without_4f_moments": "none"}, "notes_on_the_results": {"notes": ["Another cut of this face gives 1.54 J/m².", "Another cut of this face gives 1.57 J/m².", "The remaining notes are on the crystal's structure and ground state.", "Learned potentials relaxed some other structures of this formula and put them higher, and DFT didn't calculate them, so one may still be lower."]}, "run_times": {"this_property": ["The learned potential PET-OMat, first guess at the structure, which DFT may not use (6 atoms): 8 s on 4 vCPUs (AMD EPYC).", "The learned potential PET-OMat, screening and relaxations of candidate slabs, 3 runs (at most 112 atoms): from 28 s (1 face) to 75 s (7 faces) on 16 vCPUs, summing to 2.3 min.", "Our DFT code, r²SCAN relaxation in a fixed cell, 7 runs (cell with vacuum): from 9 s (18 atoms, 49 k-points, 4 steps) to 40 s (36 atoms, 28 k-points, 4 steps) on 16 vCPUs (AMD EPYC), summing to 3.4 min.", "Our DFT code, r²SCAN single point, 10 runs: from 13 s (18 atoms, 100 k-points, cell with vacuum) to 71 s (36 atoms, 60 k-points, cell with vacuum) on 16 vCPUs, summing to 5.5 min.", "Our DFT code, r²SCAN single point, 3 runs (6 atoms): from 34 s (1,500 k-points) to 67 s (1,680 k-points) on 4 vCPUs (AMD EPYC), summing to 2.3 min.", "Together these used 3.1 vCPU-hours.", "These runs were for 7 cuts of its faces together."]}}